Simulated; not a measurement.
{"material": "amorphous SiO₂/largely crystalline HfO₂ with an oxide layer of 75% Ti and 25% V", "family": "dipole layers between amorphous silica and largely crystalline hafnia", "design": {"dopant": "V", "codopant": "Ti", "share": 75}, "added_cations_1e14_per_cm2": {"Ti": 5.44, "V": 1.81}, "method": "Learned potentials made this structure. NEP89 quenched the two films, and PET-MAD relaxed them, and then, with every mass set to 25 u, melted the middle of the stack at 5000 K, held it at 3200 K for 4.5 ps, cooled it to 1400 K in 9 ps and then to 100 K, and relaxed it. r²SCAN at 500 eV (PAW, Γ point, dipole correction) then relaxed it for up to 12 steps, towards 0.12 eV/Å. Atoms tagged 0 stayed where the potentials put them, and those tagged 2 moved as one body. The undoped stacks' and crystalline oxides' values were calculated beforehand in the DFT code, with the same PAW files. A threshold shift is the vacuum step of a blank, which is the same stack with a layer of HfO₂, less this stack's.", "check_against_measurements": "This method missed its check: for six elements, differences between mean shifts were 0.32 V off, where 0.25 was allowed and predicting no change gives 0.44. That supports a large change's direction, and not its size. The other quantities are unchecked. Measured with Ti alone, in other stacks: about +0.25 V for 1 nm of its oxide (Maeng et al., Applied Physics Letters 96, 082905, 2010). No measured shift was compared for V.", "limits": "There is no silicon channel, gate metal or fixed charge, and the layer was put at the interface by hand. The potentials have no explicit long-range electrostatics. PET-MAD's energies favour large dipoles more than r²SCAN's do, so it probably exaggerates differences between layers. The slab's free faces can set its gap. The melt's height is fixed by an assumed volume for each oxide, which the added thickness mostly repeats.", "note": "This is one small glass. Its step scatters from glass to glass by 0.6 to 1.2 V, depending on the layer, so only the mean of many is a prediction. A state's shares are as the DFT code divides it among the atoms, and another division would give other shares.", "zero_of_the_shifts": "The blank only adds HfO₂ to HfO₂, which should shift nothing, yet its vacuum step lies 0.26 ± 0.05 V from that of the stack with no layer, for an unknown cause. So the zero of these shifts is unsure by about that much, and those from the blank were mostly more negative than the measured ones. This layer's mean shift is negative from the blank and positive from the stack with no layer, so the calculation doesn't show which way it moves a threshold.", "threshold_shift_of_all_cells_V": {"mean": -0.18, "standard_error": 0.066, "cells": 126, "mean_from_the_stack_with_no_layer": 0.095}, "r2SCAN": {"vacuum_step_hafnia_less_silica_eV": -0.933, "slab_gap_eV": 1.83, "highest_filled_state_shares": {"O": 0.95, "Si": 0.0, "Hf": 0.04, "Ti": 0.0, "V": 0.0}, "lowest_empty_state_shares": {"O": 0.25, "Si": 0.01, "Hf": 0.0, "Ti": 0.2, "V": 0.54}, "threshold_shift_V": -0.481, "largest_force_left_eV_per_angstrom": 0.096, "dopants": {"Ti": {"effective_coordination_number": 4.07, "oxygen_bond_angstrom": 1.836, "share_of_its_oxygens_on_Si": 0.41, "share_of_its_oxygens_on_Hf": 0.36}, "V": {"effective_coordination_number": 3.92, "oxygen_bond_angstrom": 1.724, "share_of_its_oxygens_on_Si": 0.12, "share_of_its_oxygens_on_Hf": 0.38}}, "Si_O_Si_bridges": 41, "oxygens_on_one_Si": 14, "O_O_bonds": 0}, "structure_from_the_learned_potentials": {"cell_angstrom": [10.5, 10.5, 29.0], "elements": "O O O O O Si Si O Si Si Si O Si Si O O O Si O Si Si O O Si Si Si O O O O O Si O O O O O O O O Si O O O Si O O O O O O O O Si O O O Si Si O Si Si Si O Si O Si O O O O O Hf O O O Hf O Hf O O O O O O O Hf O O O Hf Hf O O O O Hf O O O O O O Hf Hf O Hf O Hf O O Hf O O Hf Hf O O Hf O Hf O Hf O Hf O Hf O O Hf O Hf O O Hf O O O O O O O Hf Hf O Ti Ti O O O O Ti V O O O O O Ti Ti O O O V O O Ti O O", "tags": "1010110000001111001011010011000100110011101000010101110010110100101101102112222212121122122122212121111111122221112221122112111222121212212112111111111111111111111111111", "positions_angstrom": [[8.552, 5.859, 14.876], [6.463, 9.793, 5.15], [5.542, 9.196, 12.598], [7.145, 3.904, 5.531], [9.872, 0.671, 18.407], [9.42, 0.844, 8.942], [5.062, 9.721, 5.988], [4.737, 3.018, 6.074], [2.286, 0.317, 6.068], [1.471, 7.931, 7.337], [6.609, 5.971, 8.423], [3.157, 4.156, 7.804], [2.351, 5.617, 11.708], [4.627, 8.937, 13.977], [1.354, 8.273, 8.93], [3.908, 5.586, 12.224], [5.326, 6.929, 8.049], [5.747, 4.28, 6.266], [1.645, 6.996, 12.146], [3.699, 2.698, 7.264], [1.376, 9.68, 9.757], [2.39, 2.788, 9.872], [3.79, 0.089, 5.432], [4.723, 4.4, 12.959], [8.681, 3.822, 6.099], [6.807, 9.943, 8.417], [10.341, 10.259, 9.724], [8.122, 9.316, 12.052], [4.597, 8.189, 5.878], [6.177, 4.528, 7.817], [0.676, 4.201, 8.443], [3.399, 1.527, 9.647], [8.748, 3.639, 7.719], [8.982, 10.395, 5.211], [10.109, 0.564, 15.437], [6.722, 5.822, 10.01], [1.889, 9.407, 6.779], [8.011, 6.479, 7.702], [9.72, 2.268, 9.668], [7.803, 0.671, 8.884], [2.157, 4.19, 9.086], [4.516, 2.015, 8.483], [6.621, 0.881, 11.363], [9.978, 0.842, 7.427], [9.97, 1.032, 5.811], [5.452, 10.163, 7.527], [8.366, 7.775, 5.388], [2.501, 0.243, 9.219], [2.732, 6.909, 7.084], [1.862, 9.426, 11.257], [0.962, 0.732, 5.204], [0.359, 9.063, 13.307], [4.119, 1.261, 11.058], [1.731, 8.555, 12.606], [9.45, 2.54, 5.452], [2.49, 1.681, 6.941], [8.485, 2.978, 15.484], [7.912, 9.303, 5.729], [9.327, 1.852, 14.646], [6.454, 9.25, 9.89], [9.066, 6.73, 6.443], [6.665, 9.74, 11.488], [4.341, 6.862, 6.739], [4.889, 5.607, 5.834], [5.41, 1.802, 11.876], [9.337, 5.275, 5.761], [9.756, 3.709, 8.964], [8.794, 3.806, 18.116], [0.046, 7.358, 6.773], [2.361, 5.438, 10.084], [9.415, 4.867, 10.046], [7.828, 9.237, 7.363], [9.583, 9.351, 22.31], [9.087, 8.21, 17.938], [6.332, 3.152, 19.021], [0.196, 0.601, 22.03], [6.914, 7.6, 23.401], [5.763, 2.351, 23.84], [4.324, 2.349, 22.321], [2.955, 9.342, 23.783], [1.57, 2.215, 19.754], [0.511, 5.851, 23.846], [8.039, 4.314, 12.515], [5.764, 5.854, 23.84], [3.835, 3.549, 14.008], [1.267, 4.48, 18.576], [6.915, 4.101, 23.406], [2.954, 5.845, 23.794], [4.231, 9.432, 20.197], [0.196, 4.099, 22.034], [9.58, 2.351, 22.313], [3.016, 7.71, 19.671], [2.918, 0.599, 21.835], [5.443, 4.099, 22.024], [2.954, 2.341, 23.799], [0.59, 7.926, 16.352], [9.582, 5.851, 22.309], [4.603, 10.208, 15.032], [0.511, 2.348, 23.85], [1.312, 5.033, 15.303], [6.677, 5.303, 16.686], [8.457, 0.897, 13.677], [9.686, 5.799, 16.938], [2.833, 0.61, 19.686], [1.711, 3.557, 14.18], [1.714, 9.431, 19.982], [7.974, 7.532, 19.599], [5.445, 7.597, 22.015], [4.326, 5.847, 22.32], [2.921, 7.587, 21.834], [8.202, 2.354, 23.778], [7.791, 4.385, 19.81], [9.101, 2.385, 20.199], [4.116, 8.146, 18.028], [1.663, 7.596, 23.42], [1.661, 4.096, 23.426], [8.171, 4.101, 21.821], [9.212, 5.878, 20.178], [1.413, 5.928, 17.068], [8.171, 0.605, 21.821], [6.912, 0.601, 23.404], [3.914, 3.402, 17.988], [0.358, 9.173, 18.494], [8.202, 9.351, 23.771], [2.914, 3.961, 19.676], [3.073, 8.752, 13.498], [8.29, 0.46, 19.686], [2.918, 4.088, 21.842], [0.512, 9.348, 23.847], [4.328, 9.347, 22.312], [6.961, 9.263, 20.035], [1.663, 0.597, 23.422], [6.578, 7.967, 17.748], [0.199, 7.601, 22.026], [10.48, 2.69, 18.603], [5.763, 9.351, 23.834], [8.203, 5.855, 23.773], [1.339, 7.313, 18.7], [8.173, 7.599, 21.818], [9.495, 9.278, 20.154], [4.072, 2.295, 20.251], [5.441, 0.601, 22.019], [5.179, 6.814, 16.729], [5.604, 9.536, 18.591], [8.559, 8.597, 14.918], [9.113, 9.648, 13.578], [4.458, 1.522, 14.961], [0.027, 2.596, 13.883], [5.508, 2.196, 16.355], [3.691, 5.813, 20.111], [0.783, 2.542, 16.769], [8.106, 5.448, 11.051], [7.546, 5.581, 13.569], [1.609, 4.378, 12.398], [5.359, 1.521, 13.452], [7.877, 6.747, 12.377], [3.39, 5.953, 16.944], [5.109, 7.701, 14.934], [1.23, 0.954, 16.175], [8.292, 4.564, 16.466], [6.814, 0.694, 18.371], [5.424, 3.441, 11.814], [6.705, 5.991, 19.629], [5.207, 2.29, 18.069], [5.886, 5.163, 13.842], [1.758, 10.487, 17.635], [9.374, 7.524, 16.228], [2.547, 1.599, 15.008], [4.278, 0.687, 18.216]]}, "structure_after_r2SCAN": {"cell_angstrom": [10.5, 10.5, 29.0], "elements": "O O O O O Si Si O Si Si Si O Si Si O O O Si O Si Si O O Si Si Si O O O O O Si O O O O O O O O Si O O O Si O O O O O O O O Si O O O Si Si O Si Si Si O Si O Si O O O O O Hf O O O Hf O Hf O O O O O O O Hf O O O Hf Hf O O O O Hf O O O O O O Hf Hf O Hf O Hf O O Hf O O Hf Hf O O Hf O Hf O Hf O Hf O Hf O O Hf O Hf O O Hf O O O O O O O Hf Hf O Ti Ti O O O O Ti V O O O O O Ti Ti O O O V O O Ti O O", "tags": "1010110000001111001011010011000100110011101000010101110010110100101101102112222212121122122122212121111111122221112221122112111222121212212112111111111111111111111111111", "positions_angstrom": [[8.549, 5.66, 14.819], [6.463, 9.793, 5.15], [5.506, 9.158, 12.591], [7.145, 3.904, 5.531], [9.744, 0.587, 18.442], [9.419, 0.847, 8.944], [5.062, 9.721, 5.988], [4.737, 3.018, 6.074], [2.286, 0.317, 6.068], [1.471, 7.931, 7.337], [6.609, 5.971, 8.423], [3.157, 4.156, 7.804], [2.283, 5.575, 11.707], [4.578, 8.885, 13.961], [1.344, 8.273, 8.924], [3.832, 5.536, 12.239], [5.326, 6.929, 8.049], [5.747, 4.28, 6.266], [1.565, 6.953, 12.126], [3.699, 2.698, 7.264], [1.366, 9.672, 9.76], [2.398, 2.778, 9.863], [3.79, 0.089, 5.432], [4.649, 4.336, 12.94], [8.681, 3.822, 6.099], [6.807, 9.943, 8.417], [10.336, 10.26, 9.723], [8.087, 9.229, 12.018], [4.597, 8.189, 5.878], [6.177, 4.528, 7.817], [0.676, 4.201, 8.443], [3.399, 1.512, 9.646], [8.748, 3.639, 7.719], [8.982, 10.395, 5.211], [10.021, 0.446, 15.452], [6.714, 5.837, 10.014], [1.889, 9.407, 6.779], [8.011, 6.479, 7.702], [9.716, 2.273, 9.67], [7.801, 0.672, 8.885], [2.156, 4.18, 9.083], [4.516, 2.015, 8.483], [6.606, 0.844, 11.363], [9.978, 0.842, 7.427], [9.97, 1.032, 5.811], [5.452, 10.163, 7.527], [8.366, 7.775, 5.388], [2.492, 0.231, 9.221], [2.732, 6.909, 7.084], [1.836, 9.396, 11.258], [0.962, 0.732, 5.204], [0.327, 9.018, 13.305], [4.104, 1.213, 11.058], [1.687, 8.505, 12.592], [9.45, 2.54, 5.452], [2.49, 1.681, 6.941], [8.392, 2.841, 15.501], [7.912, 9.303, 5.729], [9.242, 1.726, 14.659], [6.438, 9.238, 9.876], [9.066, 6.73, 6.443], [6.634, 9.702, 11.484], [4.341, 6.862, 6.739], [4.889, 5.607, 5.834], [5.392, 1.759, 11.884], [9.337, 5.275, 5.761], [9.756, 3.711, 8.963], [8.68, 3.742, 18.132], [0.046, 7.358, 6.773], [2.342, 5.424, 10.082], [9.415, 4.882, 10.036], [7.828, 9.237, 7.363], [9.414, 9.27, 22.316], [9.0, 8.094, 17.932], [6.187, 3.089, 18.997], [0.027, 0.52, 22.037], [6.745, 7.519, 23.407], [5.594, 2.27, 23.846], [4.155, 2.268, 22.327], [2.786, 9.261, 23.789], [1.436, 2.14, 19.774], [0.342, 5.77, 23.852], [7.947, 4.255, 12.435], [5.595, 5.773, 23.846], [3.751, 3.462, 13.964], [1.151, 4.395, 18.561], [6.746, 4.02, 23.412], [2.785, 5.764, 23.8], [4.085, 9.364, 20.201], [0.027, 4.018, 22.04], [9.411, 2.27, 22.319], [2.89, 7.63, 19.667], [2.749, 0.518, 21.842], [5.274, 4.018, 22.031], [2.786, 2.26, 23.805], [0.51, 7.794, 16.283], [9.413, 5.77, 22.315], [4.512, 10.167, 14.993], [0.342, 2.267, 23.856], [1.258, 4.893, 15.306], [6.62, 5.257, 16.658], [8.375, 0.771, 13.686], [9.614, 5.685, 16.91], [2.695, 0.525, 19.698], [1.627, 3.458, 14.135], [1.571, 9.346, 20.004], [7.825, 7.452, 19.594], [5.276, 7.516, 22.021], [4.157, 5.766, 22.326], [2.752, 7.506, 21.841], [8.033, 2.274, 23.784], [7.651, 4.312, 19.816], [8.952, 2.313, 20.202], [4.008, 8.07, 18.034], [1.494, 7.515, 23.426], [1.492, 4.015, 23.432], [8.002, 4.02, 21.828], [9.061, 5.801, 20.167], [1.334, 5.832, 17.053], [8.002, 0.524, 21.827], [6.743, 0.52, 23.41], [3.739, 3.303, 17.968], [0.224, 9.099, 18.537], [8.033, 9.27, 23.777], [2.779, 3.877, 19.678], [3.036, 8.662, 13.473], [8.149, 0.387, 19.694], [2.75, 4.008, 21.848], [0.343, 9.268, 23.854], [4.159, 9.266, 22.318], [6.821, 9.186, 20.05], [1.494, 0.516, 23.428], [6.469, 7.9, 17.772], [0.03, 7.52, 22.032], [10.358, 2.609, 18.622], [5.594, 9.27, 23.84], [8.034, 5.774, 23.779], [1.237, 7.241, 18.67], [8.004, 7.518, 21.825], [9.344, 9.189, 20.157], [3.942, 2.215, 20.244], [5.272, 0.52, 22.025], [5.088, 6.761, 16.73], [5.481, 9.472, 18.607], [8.494, 8.444, 14.867], [9.058, 9.54, 13.565], [4.375, 1.481, 14.935], [-0.059, 2.481, 13.898], [5.381, 2.127, 16.356], [3.54, 5.73, 20.111], [0.657, 2.422, 16.794], [8.102, 5.456, 11.05], [7.481, 5.484, 13.562], [1.517, 4.334, 12.37], [5.36, 1.494, 13.461], [7.842, 6.7, 12.419], [3.312, 5.878, 16.938], [5.061, 7.661, 14.936], [1.151, 0.859, 16.177], [8.207, 4.449, 16.466], [6.688, 0.623, 18.381], [5.363, 3.398, 11.789], [6.556, 5.912, 19.631], [5.054, 2.222, 18.071], [5.815, 5.082, 13.836], [1.632, 10.388, 17.648], [9.305, 7.415, 16.221], [2.462, 1.548, 15.008], [4.14, 0.612, 18.221]]}, "run_times": ["melt and quench of 2 cells with the learned potential PET-MAD, 64 runs (169 atoms): 1,965 to 6,290 s each on 4 vCPUs (AMD EPYC, Intel Xeon).", "r²SCAN relaxation, 128 runs (169 atoms): 113 to 1,026 s each on 16 vCPUs (AMD EPYC, Intel Xeon).", "HSE06 single point, 4 runs (169 atoms): 698 to 1,092 s each on 16 vCPUs (AMD EPYC, Intel Xeon)."]}